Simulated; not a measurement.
{"title": "GaCl₃(g) + NH₂* → NH(GaCl₂)* + HCl(g), at a surface In atom on InN(10-10)", "sort": "exchange with a surface group", "process": "epitaxy on InN from the vapour, or its doping, pretreatment or contamination", "equation": "GaCl₃(g) + NH₂* → NH(GaCl₂)* + HCl(g)", "surface": "InN(10-10): the unreconstructed m-plane. It is clean but for the reacting site. The site is two bonded surface atoms (In and N), of which the first bears NH₂ and the second H. The step takes place at the first of those two atoms. In the equation, * marks a group on the surface.", "molecules": ["gallium trichloride"], "series": [{"series": "exchange with a surface group, as the crystal changes (reaction: GaCl₃(g) + NH₂* → NH(GaCl₂)* + HCl(g); face: (10-10); cover of the other sites: none; other atom's group: H)", "what_changes": "the crystal", "here": "InN, at a surface In atom"}, {"series": "exchange with a surface group, as the reaction changes (crystal: InN; face: (10-10); cover of the other sites: none; other atom's group: H; at a surface In atom)", "what_changes": "the reaction", "here": "GaCl₃(g) + NH₂* → NH(GaCl₂)* + HCl(g)"}], "method": {"slab": "The slab has 6 atomic layers, and was built at the bulk's r²SCAN+rVV10 lattice constants. Its lowest two layers are held, as is the underside's ending of H. The top's reconstruction and cover were chosen, and weren't tested against others. For this record DFT relaxed all but the 48 held atoms of the slab's 116 (In₄₈N₄₉H₁₉), in a periodic cell of 14.15 by 11.41 Å at 90° (1.61 nm²) that is 27.5 Å high.", "dft": "Plane-wave PAW DFT in our DFT code, with a cutoff of 510 eV (around which the plane waves fade out), a 2×2 mesh of k-points shifted from Γ by 0.5 and 0.5 of a step, Gaussian smearing of 0.02 eV and a dipole correction. Each gas is one molecule in a box, at the same cutoff. Structures were converged on r²SCAN+rVV10's own forces, to 0.03 eV/Å unless a doubt says otherwise, by our optimiser, in which a learned potential only chooses the next point. Each energy is then a single point with a search for lower electronic states, magnetic ones included. The values in HSE06-D3(BJ), rev-vdW-DF2 and RPBE are such single points on r²SCAN+rVV10's structures, and not those methods' own minima or saddles. RPBE has no dispersion term, so can put a state that dispersion binds, as it does a large adsorbed molecule, far too high.", "search": "Paths were searched with the potential PET-MAD (PET-MAD-S 1.6, learned from r²SCAN without spin), with D3(BJ) added. From 2 choices of reacting atoms it relaxed 112 poses with the bonds half made, tried to climb from 18 of them to saddles, and drove the bonds from 10 other starts, and found 3 paths, repeats included. 2 of the lowest paths were then tried in DFT. The record gives one that runs downhill from the gas if there is one, and otherwise the lowest, preferring those without side reactions. A lower path, or another reaction altogether, may exist. Any barrier between the gas and the path's start wasn't searched for in DFT. For the adsorbed gas, DFT also began from a like step's form, with this step's elements put in and relaxed on a learned potential.", "zero_point_terms": "They are harmonic, from the vibrations of 9 atoms at and around the reacting bonds, with all the others held. Each is for r²SCAN+rVV10's own states, and needn't suit a method whose value is between others.", "warnings": "The optimiser's points go through the program's interface for dynamics, which can warn of a trajectory's energy whenever the search jumps to an unrelated structure. A real change of electronic state at a given structure shows against its single point, and is then listed as a doubt."}, "known_errors": ["This sort of step hasn't been checked against measurements. Where 17 of our saddles' energies from the gas were set against experiments, mostly for small molecules on silicon and metals, r²SCAN+rVV10 was off by 0.38 eV on average (70% of their mean size), and too low in 16. On the same structures the error was 0.30 eV (55%) in rev-vdW-DF2, 0.28 eV (51%) in RPBE.", "In 94 random steps of this kind, a second search with two to four times the tries found a path more than 0.1 eV lower, or one with no barrier, in 6, where barriers averaged 1.0 eV. Six slower ones hadn't ended, and neither search can find a mechanism that wasn't among its routes.", "On our structures, mostly of non-metals, VASP's single points repeated 133 of r²SCAN+rVV10's barriers to 0.008 eV on average (1% of their mean size), and 159 reaction energies to 0.012 eV (1%). A finer k-mesh moved such values by under 0.01 eV on average (under 1%), and by 0.17 eV at most.", "Energies are electronic ones, extrapolated to no smearing, with no zero-point, thermal or entropy terms and no spin–orbit coupling. They hold for this slab and coverage, and the slab's size wasn't varied for this case."], "doubts": ["Some of these results are doubtful; see the notes after them."], "reacting_bonds": {"site_and_mechanism": "the two bonds swap partners", "bonds_to_form": ["Ga117–N114", "Cl118–H116"], "bonds_to_break": ["N114–H116"], "bonds_free_to_break_or_stay": ["Ga117–Cl118"]}, "outcome": "No saddle was found. The atoms were dragged into the product's bonding, and fell out of it when they were let go. So as far as it was followed, the step needs only the rise to the products apart. The rest of the way to the gas wasn't calculated.", "values": [{"quantity": "rise with no saddle", "definition": "The energy of the products apart less that of the adsorbed complex. r²SCAN+rVV10 found no saddle on the way. The other methods didn't test for one.", "eV": {"r²SCAN+rVV10": 4.31, "HSE06-D3(BJ)": 4.3, "rev-vdW-DF2": 3.92, "RPBE": 3.27}, "agreement": "The slab's 3 methods with dispersion span 0.39 eV, or 9% of r²SCAN+rVV10's value.", "zero_point_term_to_add_eV": {"r²SCAN+rVV10": -0.18}}, {"quantity": "adsorption energy", "definition": "The energy of the adsorbed complex less that of the reactants apart. It's negative where the gas binds, before it reacts. Only places near the reacting sites were searched.", "eV": {"r²SCAN+rVV10": -3.9, "HSE06-D3(BJ)": -4.1, "rev-vdW-DF2": -3.41, "RPBE": -2.33}, "agreement": "The slab's 3 methods with dispersion agree on the sign, and span 0.69 eV, or 18% of r²SCAN+rVV10's value. RPBE, without dispersion, has the same sign as r²SCAN+rVV10.", "zero_point_term_to_add_eV": {"r²SCAN+rVV10": 0.04}}, {"quantity": "reaction energy", "definition": "The energy of the products apart less that of the reactants apart. It's negative where the step releases energy. The surface after was relaxed from this path's end, and may not be in its lowest form.", "eV": {"r²SCAN+rVV10": 0.41, "HSE06-D3(BJ)": 0.2, "rev-vdW-DF2": 0.51, "RPBE": 0.94}, "agreement": "The slab's 3 methods with dispersion agree on the sign, and span 0.31 eV, or 76% of r²SCAN+rVV10's value. RPBE, without dispersion, has the same sign as r²SCAN+rVV10.", "zero_point_term_to_add_eV": {"r²SCAN+rVV10": -0.14}}, {"quantity": "reaction energy to the lowest product found", "definition": "The same equation's energy, to the lowest product of a separate search over sites and conformers, which a learned potential proposed and DFT relaxed. No path to that product was calculated. This case's series take this value. In it N114 is bonded to H115, Ga117, In1 and In2; Ga117 is bonded to N5, N114, Cl120 and Cl119.", "eV": {"r²SCAN+rVV10": -1.25, "HSE06-D3(BJ)": -1.42, "rev-vdW-DF2": -0.99, "RPBE": -0.31}, "agreement": "The slab's 3 methods with dispersion agree on the sign, and span 0.43 eV, or 34% of r²SCAN+rVV10's value. RPBE, without dispersion, has the same sign as r²SCAN+rVV10."}], "states": {"about": "All of these are r²SCAN+rVV10's, unless a key names another method. An atom's number is its place in the cell, and a bonded neighbour is any atom within about 1.3 times the sum of the covalent radii, which at a saddle can be a mere contact. Energies count from the surface before the step, with any arriving gas far away. Stiff vibrations are the harmonic ones above 1300 cm⁻¹, of the atoms around the reacting bonds alone. A slab's gap and edges are those of the whole thin slab at its k-points, surface states and underside included, so they aren't the material's own. Those points omit Γ, so they can overstate even the slab's gap, and serve only to compare states. Where a molecule has no bound empty level, its LUMO is a state of its box. The dipole is the whole cell's, and is positive where its positive end is on top.", "in_order": [{"state": "the surface before the step", "is": "a minimum", "lengths_Å": {"N114–H116": 1.02}, "stiff_vibrations_per_cm": [1545, 3436, 3535], "bonded_neighbours_Å": {"N114": "H116 1.02, H115 1.02, In2 2.24, In1 2.32", "H116": "N114 1.02"}, "bader_charges_e": {"N114": -1.24, "H116": 0.36}, "gap_eV": {"r²SCAN+rVV10": 1.12, "HSE06-D3(BJ)": 1.75}, "band_edges_from_the_vacuum_eV": {"r²SCAN+rVV10": {"highest_filled": -4.95, "lowest_empty": -3.83}, "HSE06-D3(BJ)": {"highest_filled": -5.3, "lowest_empty": -3.55}}, "dipole_e_Å": 0.87}, {"state": "the arriving gas", "is": "a molecule of GaCl₃", "lengths_Å": {"Ga117–Cl118": 2.1}, "bonded_neighbours_Å": {"Ga117": "Cl118 2.10, Cl119 2.10, Cl120 2.10", "Cl118": "Ga117 2.10"}, "bader_charges_e": {"Ga117": 1.61, "Cl118": -0.54}, "homo_lumo_gap_eV": {"r²SCAN+rVV10": 5.66, "HSE06-D3(BJ)": 6.6}}, {"state": "the adsorbed complex", "is": "a minimum off the path, the lowest that was found with the gas whole, which may lie at another site", "energy_eV": -3.9, "lengths_Å": {"Ga117–Cl118": 2.2, "Ga117–N5": 1.87, "Cl120–In9": 2.66}, "stiff_vibrations_per_cm": [1545, 3432, 3520], "bonded_neighbours_Å": {"N5": "Ga117 1.87, In26 2.15, In25 2.19, In1 2.19", "In9": "N13 2.06, N29 2.15, N30 2.16, Cl120 2.66", "Ga117": "N5 1.87, Cl119 2.20, Cl118 2.20, Cl120 2.28", "Cl118": "Ga117 2.20", "Cl120": "Ga117 2.28, In9 2.66"}, "bader_charges_e": {"N5": -1.57, "In9": 1.52, "Ga117": 1.64, "Cl118": -0.64, "Cl120": -0.62, "sum over the atoms from the gas": -0.26}, "gap_eV": {"r²SCAN+rVV10": 1.17, "HSE06-D3(BJ)": 1.8}, "dipole_e_Å": 0.23, "other_bonds_since_the_reactants": "N5–Ga117 and In9–Cl120 formed"}, {"state": "the path's start", "is": "a minimum", "energy_eV": -2.65, "lengths_Å": {"Ga117–N114": 1.93, "Cl118–H116": 3.45, "N114–H116": 1.02, "Ga117–Cl118": 2.13}, "other_bonds_since_the_reactants": "In1–Cl119 formed, and In1–N114 parted"}, {"state": "the path's end", "is": "no minimum, but the point to which the atoms were dragged", "energy_eV": 0.34, "lengths_Å": {"Ga117–N114": 1.8, "Cl118–H116": 1.28, "N114–H116": 3.65, "Ga117–Cl118": 4.42}, "other_bonds_since_the_reactants": "In1–Cl119 formed, and In1–N114 parted"}, {"state": "the surface after the step", "is": "a minimum", "lengths_Å": {"Ga117–N114": 1.79}, "stiff_vibrations_per_cm": [3399], "bonded_neighbours_Å": {"N114": "H115 1.03, Ga117 1.79, In2 2.13", "Ga117": "N114 1.79, Cl120 2.11, Cl119 2.22"}, "bader_charges_e": {"N114": -1.35, "Ga117": 1.55}, "gap_eV": {"r²SCAN+rVV10": 1.22, "HSE06-D3(BJ)": 1.85}, "band_edges_from_the_vacuum_eV": {"r²SCAN+rVV10": {"highest_filled": -5.5, "lowest_empty": -4.29}, "HSE06-D3(BJ)": {"highest_filled": -5.86, "lowest_empty": -4.02}}, "dipole_e_Å": 0.44, "other_bonds_since_the_reactants": "In1–Cl119 formed, and In1–N114 parted"}, {"state": "the leaving gas", "is": "a molecule of HCl", "lengths_Å": {"Cl118–H116": 1.28}, "stiff_vibrations_per_cm": [2971], "bonded_neighbours_Å": {"H116": "Cl118 1.28", "Cl118": "H116 1.28"}, "bader_charges_e": {"H116": 0.29, "Cl118": -0.29}, "homo_lumo_gap_eV": {"r²SCAN+rVV10": 7.77, "HSE06-D3(BJ)": 8.29}}]}, "structures": {"about": "Positions in Å of the reacting groups and the atoms that hold them, with the vacuum along +z. The slab is periodic in its plane, so two bonded atoms may be printed a cell apart. The minima and saddles are r²SCAN+rVV10's.", "the path's start": "In1 1.78 2.96 14.73; In2 5.30 2.80 14.77; N114 5.26 1.72 16.69; H115 5.16 0.74 16.37; H116 6.17 1.77 17.14; Ga117 3.95 2.32 17.98; Cl118 4.06 1.26 19.83; Cl119 1.92 1.88 17.08; Cl120 4.20 4.47 18.06", "the surface after the step": "In1 1.76 2.93 14.64; In2 5.31 2.80 14.81; N114 5.06 2.25 16.85; H115 4.84 1.25 16.79; Ga117 3.64 3.13 17.52; Cl119 1.62 2.24 17.29; Cl120 3.63 5.04 18.42"}, "notes_on_the_results": {"doubts": ["As relaxed, the surface differs from the surface as it was built and described: it has gained 1 In–N bond.", "Another proposed path, which might be lower, came to nothing in DFT. It reacted in another way first.", "This path's product lies 1.7 eV above the lowest that was found in r²SCAN+rVV10, so the rise to it is this path's alone, and the step's may be far lower."]}, "run_times": ["relaxations with the learned potential PET-MAD and D3(BJ) (116 atoms): 141 s on 8 vCPUs (AMD EPYC).", "search for the step's paths with the learned potential PET-MAD and D3(BJ) (120 atoms): 3,254 s on 16 vCPUs (AMD EPYC).", "r²SCAN+rVV10 relaxation in our DFT code, with the learned potential PET-MAD choosing the steps, 7 runs (116 to 120 atoms): 72 to 195 s each on 16 vCPUs (AMD EPYC, AMD EPYC 9755, Intel Xeon).", "r²SCAN+rVV10 single point in our DFT code, with a search for lower electronic states, 9 runs (116 to 120 atoms): 135 to 484 s each on 16 vCPUs (AMD EPYC, AMD EPYC 9755, Intel Xeon, Intel Xeon 6975P-C).", "r²SCAN+rVV10 relaxation of a molecule in our DFT code, with the learned potential PET-MAD choosing the steps, 2 runs (2 to 4 atoms): 15 to 28 s each on 8 vCPUs (AMD EPYC, Intel Xeon).", "r²SCAN+rVV10 single point of a molecule in our DFT code, with a search for lower electronic states, 2 runs (2 to 4 atoms): 17 to 27 s each on 8 vCPUs (AMD EPYC, Intel Xeon).", "r²SCAN+rVV10 search for saddles and their ends in our DFT code, with the learned potential PET-MAD choosing the steps (120 atoms): 17,597 s on 16 vCPUs (AMD EPYC).", "search for the lowest product with the learned potential PET-MAD and D3(BJ) (120 atoms): 315 s on 16 vCPUs (AMD EPYC).", "rev-vdW-DF2 single point in our DFT code, with a search for lower electronic states, 2 runs (116 to 118 atoms): 245 to 575 s each on 16 vCPUs (Intel Xeon).", "RPBE single point in our DFT code, with a search for lower electronic states, 2 runs (116 to 118 atoms): 120 to 311 s each on 16 vCPUs (AMD EPYC, Intel Xeon).", "HSE06-D3(BJ) single point in our DFT code, with a search for lower electronic states (118 atoms): 30 s on one H100.", "rev-vdW-DF2 single point of a molecule in our DFT code, with a search for lower electronic states, 2 runs (2 to 4 atoms): 10 to 13 s each on 8 vCPUs (AMD EPYC).", "RPBE single point of a molecule in our DFT code, with a search for lower electronic states, 2 runs (2 to 4 atoms): 6 to 8 s each on 8 vCPUs (AMD EPYC).", "HSE06-D3(BJ) single point of a molecule in our DFT code, with a search for lower electronic states, 2 runs (2 to 4 atoms): 10 to 15 s each on 8 vCPUs (AMD EPYC).", "HSE06-D3(BJ) single point in our DFT code, with a search for lower electronic states (116 atoms): 1,362 s on 16 vCPUs (Intel Xeon).", "rev-vdW-DF2 single points on 2 structures in our DFT code, with a search for lower electronic states (120 atoms): 561 s on 16 vCPUs (AMD EPYC 9755).", "RPBE single points on 2 structures in our DFT code, with a search for lower electronic states (120 atoms): 455 s on 16 vCPUs (AMD EPYC 9755).", "HSE06-D3(BJ) single points on 2 structures in our DFT code, with a search for lower electronic states (120 atoms): 54 s on one H100.", "r²SCAN+rVV10 force constants by finite differences in our DFT code, 3 runs (116 to 120 atoms): 833 to 2,938 s each on 16 vCPUs (AMD EPYC, AMD EPYC 9755, Intel Xeon).", "r²SCAN+rVV10 force constants by finite differences in our DFT code, 2 runs (2 to 4 atoms): 19 to 50 s each on 8 vCPUs (AMD EPYC)."]}